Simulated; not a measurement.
{"material": "amorphous Si₀.₅Ti₀.₅O₁.₂₂N₀.₅₂ on GaN", "family": "amorphous insulators on GaN and silicon carbide", "design": {"channel": "GaN", "host": "Ti", "guest": "Si", "share": 0.5, "nitrogen": 0.3}, "what": "one periodic stack of amorphous Si₀.₅Ti₀.₅O₁.₂₂N₀.₅₂ and GaN(0001), with two interfaces", "formula": "Ga120Ti22H18N146O58Si22", "method": "Quenched from the melt with the learned potential PET-MAD, and partly relaxed in r²SCAN with the channel's inner planes held. The barriers use this stack's line-up, HSE06 edges for the channel, and dielectric-dependent PBE0 edges for the vibrating glass. The channel is two mirrored halves, whose backs are capped with hydrogen and face each other across a gap.", "check_against_measurements": {"summary": "Barriers for holes were compared with 18 photoemission values from three groups, mostly of simple oxides on GaN. A change of insulator within one group's values was 0.63 eV off, against 1.03 eV for predicting no change, but among the metal oxides alone it was hardly better than predicting no change. Barriers for electrons failed the same check (1.6 eV off, no better than no change), and oxynitrides, the interface's own dipole and the other properties are unchecked.", "properties": {"barrier for holes": {"bar": "missed, with an error in a change of 0.63 eV, where 0.5 was allowed and predicting no change gives 1.03", "least_change_taken_as_resolved": "0.65 eV"}}, "failed": {"barrier for electrons": "an error in a change of 1.63 eV, against a bar of 0.50 and 1.60 for predicting no change"}}, "known_limit": "Against 12 measured cases on GaN and SiC, ten of this method's conduction edges were within about 0.8 eV, as often high as low. MgO's was about 3 eV too low, and that of an oxide of Al and Ti 1.5 eV too high. So a change in the barrier for electrons between insulators was no better than predicting none.", "caveats": ["By our own rule, a cell is partly crystallised if its cations' strongest Bragg peak is over half a perfect crystal's. Glassy ones have 0.15 to 0.4 of it, and some lie between.", "The hybrid's gaps of these glasses can miss those of real films by about 2 eV either way. Silica's is 9.9 eV against a measured 8.9 (Afanas'ev and Stesmans, 2000), and MgO's barriers on GaN are 2.3 eV for holes and 0.1 for electrons, against a measured 1.2 and 2.8 (Supardan and colleagues, 2019)."], "against_photoemission": "This very pair wasn't compared. In the check's SiO₂ on GaN, the barrier for holes is within 0.1 eV of the median of 2 series of measurements (whose values span 1.2 eV). In the check's TiO₂ on GaN, the insulator's conduction edge over the channel's valence edge is 0.53 eV above one group's measured value, and the barrier for holes is 0.34 eV above one group's measured value. Nitrogen moves the valence edge, and this design may miss by another amount.", "quench_ps": 14.1, "partly_crystallised": false, "strongest_bragg_peak_of_the_cations": 0.187, "barriers_ev": {"electrons": 1.524, "holes": -0.103}, "r2scan_gap_at_one_k_point_ev": 0.601, "largest_force_left_ev_angstrom": 0.277, "structure_from_learned_potential": {"lattice_angstrom": [[9.567, 5.524, 0.0], [-9.567, 5.524, 0.0], [0.0, 0.0, 46.183]], "sites_fractional": [["Ga", 0.9991, 0.502, 0.6067], ["Ga", 0.1634, 0.831, 0.6069], ["Ga", 0.9933, 0.9983, 0.6087], ["Ga", 0.1629, 0.3339, 0.606], ["Ga", 0.3311, 0.6698, 0.6071], ["Ga", 0.3329, 0.1686, 0.6002], ["Ga", 0.5002, 0.5067, 0.6057], ["Ga", 0.6682, 0.8384, 0.6058], ["Ga", 0.5027, 0.0061, 0.6088], ["Ga", 0.6641, 0.3364, 0.6095], ["Ga", 0.8289, 0.667, 0.6077], ["Ga", 0.8326, 0.1702, 0.6057], ["N", 0.1653, 0.6668, 0.5925], ["N", 0.3315, 0.9999, 0.594], ["N", 0.1629, 0.1647, 0.594], ["N", 0.3318, 0.5027, 0.5936], ["N", 0.4974, 0.8369, 0.5945], ["N", 0.4981, 0.3373, 0.5927], ["N", 0.6655, 0.6708, 0.5924], ["N", 0.8355, 0.0054, 0.5922], ["N", 0.6662, 0.1724, 0.5936], ["N", 0.8317, 0.5005, 0.5942], ["N", 0.9974, 0.8341, 0.5946], ["N", 0.9991, 0.3368, 0.5926], ["Ga", 0.1664, 0.666, 0.5507], ["Ga", 0.3334, 0.9981, 0.5507], ["Ga", 0.1642, 0.1658, 0.5506], ["Ga", 0.3334, 0.5009, 0.551], ["Ga", 0.4996, 0.8339, 0.5516], ["Ga", 0.5019, 0.3353, 0.5502], ["Ga", 0.6672, 0.6677, 0.5507], ["Ga", 0.8339, 0.0008, 0.5507], ["Ga", 0.6666, 0.1677, 0.5515], ["Ga", 0.8332, 0.4999, 0.5517], ["Ga", 0.9992, 0.8332, 0.5517], ["Ga", 0.9994, 0.334, 0.5507], ["N", 0.0, 0.5, 0.5374], ["N", 0.1667, 0.8333, 0.5374], ["N", 0.0, 0.0, 0.5374], ["N", 0.1667, 0.3333, 0.5374], ["N", 0.3333, 0.6667, 0.5374], ["N", 0.3333, 0.1667, 0.5374], ["N", 0.5, 0.5, 0.5374], ["N", 0.6667, 0.8333, 0.5374], ["N", 0.5, 0.0, 0.5374], ["N", 0.6667, 0.3333, 0.5374], ["N", 0.8333, 0.6667, 0.5374], ["N", 0.8333, 0.1667, 0.5374], ["Ga", 0.0, 0.5, 0.4951], ["Ga", 0.1667, 0.8333, 0.4951], ["Ga", 0.0, 0.0, 0.4951], ["Ga", 0.1667, 0.3333, 0.4951], ["Ga", 0.3333, 0.6667, 0.4951], ["Ga", 0.3333, 0.1667, 0.4951], ["Ga", 0.5, 0.5, 0.4951], ["Ga", 0.6667, 0.8333, 0.4951], ["Ga", 0.5, 0.0, 0.4951], ["Ga", 0.6667, 0.3333, 0.4951], ["Ga", 0.8333, 0.6667, 0.4951], ["Ga", 0.8333, 0.1667, 0.4951], ["N", 0.1667, 0.6667, 0.4812], ["N", 0.3333, 1.0, 0.4812], ["N", 0.1667, 0.1667, 0.4812], ["N", 0.3333, 0.5, 0.4812], ["N", 0.5, 0.8333, 0.4812], ["N", 0.5, 0.3333, 0.4812], ["N", 0.6667, 0.6667, 0.4812], ["N", 0.8333, 1.0, 0.4812], ["N", 0.6667, 0.1667, 0.4812], ["N", 0.8333, 0.5, 0.4812], ["N", 0.0, 0.8333, 0.4812], ["N", 1.0, 0.3333, 0.4812], ["Ga", 0.1667, 0.6667, 0.4388], ["Ga", 0.3333, 1.0, 0.4388], ["Ga", 0.1667, 0.1667, 0.4388], ["Ga", 0.3333, 0.5, 0.4388], ["Ga", 0.5, 0.8333, 0.4388], ["Ga", 0.5, 0.3333, 0.4388], ["Ga", 0.6667, 0.6667, 0.4388], ["Ga", 0.8333, 1.0, 0.4388], ["Ga", 0.6667, 0.1667, 0.4388], ["Ga", 0.8333, 0.5, 0.4388], ["Ga", 0.0, 0.8333, 0.4388], ["Ga", 1.0, 0.3333, 0.4388], ["N", 0.0, 0.5, 0.425], ["N", 0.1667, 0.8333, 0.425], ["N", 0.0, 0.0, 0.425], ["N", 0.1667, 0.3333, 0.425], ["N", 0.3333, 0.6667, 0.425], ["N", 0.3333, 0.1667, 0.425], ["N", 0.5, 0.5, 0.425], ["N", 0.6667, 0.8333, 0.425], ["N", 0.5, 0.0, 0.425], ["N", 0.6667, 0.3333, 0.425], ["N", 0.8333, 0.6667, 0.425], ["N", 0.8333, 0.1667, 0.425], ["Ga", 0.0, 0.5, 0.3826], ["Ga", 0.1667, 0.8333, 0.3826], ["Ga", 0.0, 0.0, 0.3826], ["Ga", 0.1667, 0.3333, 0.3826], ["Ga", 0.3333, 0.6667, 0.3826], ["Ga", 0.3333, 0.1667, 0.3826], ["Ga", 0.5, 0.5, 0.3826], ["Ga", 0.6667, 0.8333, 0.3826], ["Ga", 0.5, 0.0, 0.3826], ["Ga", 0.6667, 0.3333, 0.3826], ["Ga", 0.8333, 0.6667, 0.3826], ["Ga", 0.8333, 0.1667, 0.3826], ["N", 0.1667, 0.6667, 0.3687], ["N", 0.3333, 1.0, 0.3687], ["N", 0.1667, 0.1667, 0.3687], ["N", 0.3333, 0.5, 0.3687], ["N", 0.5, 0.8333, 0.3687], ["N", 0.5, 0.3333, 0.3687], ["N", 0.6667, 0.6667, 0.3687], ["N", 0.8333, 1.0, 0.3687], ["N", 0.6667, 0.1667, 0.3687], ["N", 0.8333, 0.5, 0.3687], ["N", 0.0, 0.8333, 0.3687], ["N", 1.0, 0.3333, 0.3687], ["H", 0.3333, 1.0, 0.3466], ["H", 0.1667, 0.1667, 0.3466], ["H", 0.3333, 0.5, 0.3466], ["H", 0.5, 0.8333, 0.3466], ["H", 0.6667, 0.6667, 0.3466], ["H", 0.6667, 0.1667, 0.3466], ["H", 0.8333, 0.5, 0.3466], ["H", 0.0, 0.8333, 0.3466], ["H", 1.0, 0.3333, 0.3466], ["Ga", 0.9885, 0.4937, 0.9996], ["Ga", 0.1742, 0.842, 0.9991], ["Ga", 0.0027, 0.0039, 0.001], ["Ga", 0.1713, 0.3401, 1.0], ["Ga", 0.3393, 0.6696, 0.0005], ["Ga", 0.3389, 0.1757, 0.0001], ["Ga", 0.5092, 0.5082, 0.0004], ["Ga", 0.6717, 0.8381, 0.0025], ["Ga", 0.5052, 0.003, 0.0004], ["Ga", 0.6874, 0.3402, 0.9998], ["Ga", 0.8375, 0.6755, 0.0028], ["Ga", 0.8386, 0.1649, 0.9971], ["N", 0.165, 0.6659, 0.0104], ["N", 0.3402, 0.0087, 0.0139], ["N", 0.17, 0.1715, 0.0139], ["N", 0.3381, 0.5043, 0.0148], ["N", 0.502, 0.8367, 0.0151], ["N", 0.5129, 0.3383, 0.0115], ["N", 0.6705, 0.6707, 0.0158], ["N", 0.839, 0.0041, 0.015], ["N", 0.6734, 0.1681, 0.0129], ["N", 0.8372, 0.5096, 0.0158], ["N", 0.0092, 0.8409, 0.0142], ["N", 0.0021, 0.335, 0.0128], ["Ga", 0.1663, 0.6664, 0.0554], ["Ga", 0.3345, 0.0014, 0.0562], ["Ga", 0.1669, 0.1673, 0.0563], ["Ga", 0.3338, 0.5005, 0.0565], ["Ga", 0.5002, 0.8337, 0.0569], ["Ga", 0.5022, 0.3342, 0.0556], ["Ga", 0.6666, 0.6668, 0.0573], ["Ga", 0.8342, 0.0011, 0.0567], ["Ga", 0.6679, 0.1666, 0.0558], ["Ga", 0.8338, 0.501, 0.0574], ["Ga", 0.0016, 0.8348, 0.0566], ["Ga", 0.0, 0.3329, 0.0557], ["N", 0.0, 0.5, 0.0701], ["N", 0.1667, 0.8333, 0.0701], ["N", 0.0, 0.0, 0.0701], ["N", 0.1667, 0.3333, 0.0701], ["N", 0.3333, 0.6667, 0.0701], ["N", 0.3333, 0.1667, 0.0701], ["N", 0.5, 0.5, 0.0701], ["N", 0.6667, 0.8333, 0.0701], ["N", 0.5, 0.0, 0.0701], ["N", 0.6667, 0.3333, 0.0701], ["N", 0.8333, 0.6667, 0.0701], ["N", 0.8333, 0.1667, 0.0701], ["Ga", 0.0, 0.5, 0.1125], ["Ga", 0.1667, 0.8333, 0.1125], ["Ga", 0.0, 0.0, 0.1125], ["Ga", 0.1667, 0.3333, 0.1125], ["Ga", 0.3333, 0.6667, 0.1125], ["Ga", 0.3333, 0.1667, 0.1125], ["Ga", 0.5, 0.5, 0.1125], ["Ga", 0.6667, 0.8333, 0.1125], ["Ga", 0.5, 0.0, 0.1125], ["Ga", 0.6667, 0.3333, 0.1125], ["Ga", 0.8333, 0.6667, 0.1125], ["Ga", 0.8333, 0.1667, 0.1125], ["N", 0.1667, 0.6667, 0.1263], ["N", 0.3333, 1.0, 0.1263], ["N", 0.1667, 0.1667, 0.1263], ["N", 0.3333, 0.5, 0.1263], ["N", 0.5, 0.8333, 0.1263], ["N", 0.5, 0.3333, 0.1263], ["N", 0.6667, 0.6667, 0.1263], ["N", 0.8333, 1.0, 0.1263], ["N", 0.6667, 0.1667, 0.1263], ["N", 0.8333, 0.5, 0.1263], ["N", 0.0, 0.8333, 0.1263], ["N", 1.0, 0.3333, 0.1263], ["Ga", 0.1667, 0.6667, 0.1687], ["Ga", 0.3333, 1.0, 0.1687], ["Ga", 0.1667, 0.1667, 0.1687], ["Ga", 0.3333, 0.5, 0.1687], ["Ga", 0.5, 0.8333, 0.1687], ["Ga", 0.5, 0.3333, 0.1687], ["Ga", 0.6667, 0.6667, 0.1687], ["Ga", 0.8333, 1.0, 0.1687], ["Ga", 0.6667, 0.1667, 0.1687], ["Ga", 0.8333, 0.5, 0.1687], ["Ga", 0.0, 0.8333, 0.1687], ["Ga", 1.0, 0.3333, 0.1687], ["N", 0.0, 0.5, 0.1826], ["N", 0.1667, 0.8333, 0.1826], ["N", 0.0, 0.0, 0.1826], ["N", 0.1667, 0.3333, 0.1826], ["N", 0.3333, 0.6667, 0.1826], ["N", 0.3333, 0.1667, 0.1826], ["N", 0.5, 0.5, 0.1826], ["N", 0.6667, 0.8333, 0.1826], ["N", 0.5, 0.0, 0.1826], ["N", 0.6667, 0.3333, 0.1826], ["N", 0.8333, 0.6667, 0.1826], ["N", 0.8333, 0.1667, 0.1826], ["Ga", 0.0, 0.5, 0.2249], ["Ga", 0.1667, 0.8333, 0.2249], ["Ga", 0.0, 0.0, 0.2249], ["Ga", 0.1667, 0.3333, 0.2249], ["Ga", 0.3333, 0.6667, 0.2249], ["Ga", 0.3333, 0.1667, 0.2249], ["Ga", 0.5, 0.5, 0.2249], ["Ga", 0.6667, 0.8333, 0.2249], ["Ga", 0.5, 0.0, 0.2249], ["Ga", 0.6667, 0.3333, 0.2249], ["Ga", 0.8333, 0.6667, 0.2249], ["Ga", 0.8333, 0.1667, 0.2249], ["N", 0.1667, 0.6667, 0.2388], ["N", 0.3333, 1.0, 0.2388], ["N", 0.1667, 0.1667, 0.2388], ["N", 0.3333, 0.5, 0.2388], ["N", 0.5, 0.8333, 0.2388], ["N", 0.5, 0.3333, 0.2388], ["N", 0.6667, 0.6667, 0.2388], ["N", 0.8333, 1.0, 0.2388], ["N", 0.6667, 0.1667, 0.2388], ["N", 0.8333, 0.5, 0.2388], ["N", 0.0, 0.8333, 0.2388], ["N", 1.0, 0.3333, 0.2388], ["H", 0.3333, 1.0, 0.2609], ["H", 0.1667, 0.1667, 0.2609], ["H", 0.3333, 0.5, 0.2609], ["H", 0.5, 0.8333, 0.2609], ["H", 0.6667, 0.6667, 0.2609], ["H", 0.6667, 0.1667, 0.2609], ["H", 0.8333, 0.5, 0.2609], ["H", 0.0, 0.8333, 0.2609], ["H", 1.0, 0.3333, 0.2609], ["N", 0.1913, 0.7824, 0.8056], ["O", 0.3211, 0.2583, 0.7382], ["O", 0.3637, 0.3821, 0.9132], ["O", 0.6911, 0.2215, 0.701], ["N", 0.5117, 0.7969, 0.857], ["O", 0.5925, 0.5863, 0.872], ["Ti", 0.7961, 0.0119, 0.669], ["O", 0.6099, 0.1178, 0.8506], ["N", 0.6806, 0.8308, 0.962], ["Si", 0.1202, 0.6265, 0.7876], ["Si", 0.1023, 0.5792, 0.9106], ["O", 0.8605, 0.2529, 0.7443], ["Si", 0.1557, 0.9583, 0.8856], ["O", 0.8516, 0.1856, 0.6459], ["O", 0.8119, 0.6316, 0.7427], ["N", 0.5527, 0.4983, 0.7505], ["Ti", 0.0141, 0.7101, 0.8342], ["O", 0.075, 0.0415, 0.8757], ["O", 0.4232, 0.774, 0.7217], ["O", 0.4974, 0.9876, 0.9601], ["Si", 0.9713, 0.1984, 0.8314], ["O", 0.5327, 0.7033, 0.9148], ["N", 0.9332, 0.0527, 0.8115], ["Si", 0.3771, 0.4143, 0.7514], ["N", 0.5479, 0.3266, 0.8745], ["O", 0.1946, 0.534, 0.7935], ["N", 0.716, 0.21, 0.9081], ["O", 0.1586, 0.6799, 0.695], ["N", 0.489, 0.5226, 0.9599], ["Ti", 0.0141, 0.3355, 0.6691], ["N", 0.2223, 0.9011, 0.9588], ["Ti", 0.2268, 0.9551, 0.8164], ["O", 0.0199, 0.6106, 0.8834], ["N", 0.1572, 0.3343, 0.6466], ["N", 0.1207, 0.6433, 0.7502], ["Si", 0.5197, 0.7384, 0.8212], ["O", 0.6884, 0.7815, 0.8149], ["Ti", 0.3093, 0.465, 0.6664], ["N", 0.8169, 0.5894, 0.8487], ["O", 0.9738, 0.9893, 0.6487], ["O", 0.6559, 0.5215, 0.6947], ["Ti", 0.3603, 0.83, 0.8749], ["O", 0.6086, 0.5239, 0.8052], ["Si", 0.6661, 0.6023, 0.7249], ["Si", 0.5942, 0.8468, 0.7206], ["O", 0.0262, 0.5121, 0.6483], ["O", 0.6941, 0.8796, 0.644], ["N", 0.6185, 0.0956, 0.7895], ["Si", 0.8462, 0.3968, 0.8218], ["O", 0.1612, 0.0813, 0.6984], ["Ti", 0.9894, 0.6446, 0.7224], ["N", 0.1409, 0.2995, 0.8232], ["Si", 0.1641, 0.6645, 0.66], ["O", 0.1978, 0.3663, 0.9605], ["Si", 0.5739, 0.1575, 0.8171], ["Si", 0.6475, 0.5105, 0.6599], ["O", 0.8491, 0.3887, 0.8606], ["Si", 0.5294, 0.6905, 0.9495], ["Ti", 0.6879, 0.4828, 0.7747], ["Ti", 0.3603, 0.8575, 0.9394], ["O", 0.0247, 0.4108, 0.9151], ["O", 0.1807, 0.0524, 0.7894], ["Si", 0.3128, 0.2123, 0.7049], ["N", 0.2045, 0.8825, 0.8599], ["Si", 0.9154, 0.0113, 0.881], ["N", 0.7761, 0.5405, 0.9094], ["Ti", 0.1102, 0.1615, 0.7893], ["O", 0.5064, 0.5208, 0.6468], ["Si", 0.8482, 0.523, 0.8788], ["Ti", 0.6285, 0.4737, 0.841], ["Ti", 0.008, 0.936, 0.6847], ["Ti", 0.2499, 0.621, 0.7249], ["Si", 0.2634, 0.4519, 0.8087], ["O", 0.8491, 0.6844, 0.9634], ["N", 0.6872, 0.9498, 0.7489], ["O", 0.1614, 0.7961, 0.6456], ["N", 0.8479, 0.1313, 0.9562], ["Ti", 0.8737, 0.1029, 0.7334], ["O", 0.7851, 0.641, 0.646], ["O", 0.2828, 0.0714, 0.9072], ["N", 0.6747, 0.3414, 0.8148], ["N", 0.6293, 0.3536, 0.6489], ["Ti", 0.1738, 0.018, 0.9423], ["O", 0.8944, 0.4647, 0.7109], ["Si", 0.5948, 0.9472, 0.7787], ["O", 0.0496, 0.8625, 0.9127], ["O", 0.1795, 0.4714, 0.6915], ["O", 0.0218, 0.1375, 0.7539], ["O", 0.3127, 0.5056, 0.7383], ["O", 0.3055, 0.3695, 0.7836], ["O", 0.5146, 0.0491, 0.647], ["O", 0.9877, 0.9902, 0.9586], ["O", 0.8801, 0.2698, 0.82], ["O", 0.6484, 0.9575, 0.6935], ["O", 0.8735, 0.9551, 0.702], ["O", 0.4073, 0.0999, 0.8201], ["Ti", 0.8601, 0.2864, 0.9368], ["O", 0.3484, 0.3538, 0.6876], ["Si", 0.3365, 0.3722, 0.9475], ["O", 0.5412, 0.2941, 0.9292], ["Ti", 0.6312, 0.7663, 0.8816], ["N", 0.9746, 0.8331, 0.8195], ["O", 0.3017, 0.6507, 0.6482], ["O", 0.8197, 0.8765, 0.859], ["O", 0.444, 0.9642, 0.9036], ["N", 0.9582, 0.5456, 0.8048], ["Ti", 0.5545, 0.4446, 0.9036], ["Si", 0.8531, 0.8835, 0.8232], ["Si", 0.7789, 0.3197, 0.7277], ["O", 0.3893, 0.7089, 0.9596], ["O", 0.4058, 0.5663, 0.8247], ["O", 0.4193, 0.1638, 0.6941], ["N", 0.9148, 0.1524, 0.8665], ["O", 0.6928, 0.3511, 0.7515], ["N", 0.4767, 0.7968, 0.7922], ["N", 0.2704, 0.7021, 0.9033], ["Si", 0.8248, 0.9693, 0.9456], ["O", 0.9869, 0.7739, 0.6987], ["N", 0.8119, 0.9371, 0.9097], ["Ti", 0.5229, 0.1817, 0.9013], ["O", 0.057, 0.6306, 0.9401], ["Ti", 0.7712, 0.1975, 0.8715], ["Ti", 0.9241, 0.6807, 0.931], ["Ti", 0.5657, 0.1898, 0.6724], ["O", 0.9424, 0.1998, 0.6955], ["O", 0.3069, 0.2079, 0.9597], ["O", 0.6315, 0.7223, 0.7153], ["O", 0.835, 0.3777, 0.9688]]}, "structure_after_r2scan": {"lattice_angstrom": [[9.567, 5.524, 0.0], [-9.567, 5.524, 0.0], [0.0, 0.0, 46.183]], "sites_fractional": [["Ga", 0.9975, 0.4968, 0.6075], ["Ga", 0.1623, 0.8254, 0.6077], ["Ga", 0.992, 0.9929, 0.6094], ["Ga", 0.1606, 0.3293, 0.6068], ["Ga", 0.3296, 0.6643, 0.6078], ["Ga", 0.3323, 0.1656, 0.6009], ["Ga", 0.499, 0.5022, 0.6062], ["Ga", 0.6666, 0.8345, 0.607], ["Ga", 0.5009, 0.0004, 0.6094], ["Ga", 0.6627, 0.3303, 0.6094], ["Ga", 0.8265, 0.6611, 0.6084], ["Ga", 0.8316, 0.1651, 0.6072], ["N", 0.1641, 0.662, 0.5926], ["N", 0.3301, 0.9961, 0.5944], ["N", 0.1612, 0.1602, 0.5942], ["N", 0.3304, 0.498, 0.5938], ["N", 0.4959, 0.832, 0.5946], ["N", 0.4975, 0.3339, 0.5926], ["N", 0.6644, 0.6675, 0.5928], ["N", 0.8342, 0.001, 0.5929], ["N", 0.6652, 0.1666, 0.5939], ["N", 0.8309, 0.4962, 0.5942], ["N", 0.996, 0.8287, 0.595], ["N", 0.9969, 0.3318, 0.593], ["Ga", 0.1662, 0.6654, 0.5511], ["Ga", 0.3332, 0.9976, 0.5511], ["Ga", 0.164, 0.1654, 0.551], ["Ga", 0.3331, 0.5003, 0.5514], ["Ga", 0.4995, 0.8332, 0.552], ["Ga", 0.5017, 0.335, 0.5505], ["Ga", 0.6671, 0.6675, 0.5511], ["Ga", 0.8337, 0.0005, 0.5513], ["Ga", 0.6669, 0.1671, 0.5519], ["Ga", 0.8333, 0.4996, 0.552], ["Ga", 0.999, 0.8325, 0.5522], ["Ga", 0.999, 0.3334, 0.5512], ["N", 0.0, 0.5, 0.5374], ["N", 0.1667, 0.8333, 0.5374], ["N", 0.0, 0.0, 0.5374], ["N", 0.1667, 0.3333, 0.5374], ["N", 0.3333, 0.6667, 0.5374], ["N", 0.3333, 0.1667, 0.5374], ["N", 0.5, 0.5, 0.5374], ["N", 0.6667, 0.8333, 0.5374], ["N", 0.5, 0.0, 0.5374], ["N", 0.6667, 0.3333, 0.5374], ["N", 0.8333, 0.6667, 0.5374], ["N", 0.8333, 0.1667, 0.5374], ["Ga", 0.0, 0.5, 0.4951], ["Ga", 0.1667, 0.8333, 0.4951], ["Ga", 0.0, 0.0, 0.4951], ["Ga", 0.1667, 0.3333, 0.4951], ["Ga", 0.3333, 0.6667, 0.4951], ["Ga", 0.3333, 0.1667, 0.4951], ["Ga", 0.5, 0.5, 0.4951], ["Ga", 0.6667, 0.8333, 0.4951], ["Ga", 0.5, 0.0, 0.4951], ["Ga", 0.6667, 0.3333, 0.4951], ["Ga", 0.8333, 0.6667, 0.4951], ["Ga", 0.8333, 0.1667, 0.4951], ["N", 0.1667, 0.6667, 0.4812], ["N", 0.3333, 1.0, 0.4812], ["N", 0.1667, 0.1667, 0.4812], ["N", 0.3333, 0.5, 0.4812], ["N", 0.5, 0.8333, 0.4812], ["N", 0.5, 0.3333, 0.4812], ["N", 0.6667, 0.6667, 0.4812], ["N", 0.8333, 1.0, 0.4812], ["N", 0.6667, 0.1667, 0.4812], ["N", 0.8333, 0.5, 0.4812], ["N", 0.0, 0.8333, 0.4812], ["N", 1.0, 0.3333, 0.4812], ["Ga", 0.1667, 0.6667, 0.4388], ["Ga", 0.3333, 1.0, 0.4388], ["Ga", 0.1667, 0.1667, 0.4388], ["Ga", 0.3333, 0.5, 0.4388], ["Ga", 0.5, 0.8333, 0.4388], ["Ga", 0.5, 0.3333, 0.4388], ["Ga", 0.6667, 0.6667, 0.4388], ["Ga", 0.8333, 1.0, 0.4388], ["Ga", 0.6667, 0.1667, 0.4388], ["Ga", 0.8333, 0.5, 0.4388], ["Ga", 0.0, 0.8333, 0.4388], ["Ga", 1.0, 0.3333, 0.4388], ["N", 0.0, 0.5, 0.425], ["N", 0.1667, 0.8333, 0.425], ["N", 0.0, 0.0, 0.425], ["N", 0.1667, 0.3333, 0.425], ["N", 0.3333, 0.6667, 0.425], ["N", 0.3333, 0.1667, 0.425], ["N", 0.5, 0.5, 0.425], ["N", 0.6667, 0.8333, 0.425], ["N", 0.5, 0.0, 0.425], ["N", 0.6667, 0.3333, 0.425], ["N", 0.8333, 0.6667, 0.425], ["N", 0.8333, 0.1667, 0.425], ["Ga", 0.0, 0.5, 0.3826], ["Ga", 0.1667, 0.8333, 0.3826], ["Ga", 0.0, 0.0, 0.3826], ["Ga", 0.1667, 0.3333, 0.3826], ["Ga", 0.3333, 0.6667, 0.3826], ["Ga", 0.3333, 0.1667, 0.3826], ["Ga", 0.5, 0.5, 0.3826], ["Ga", 0.6667, 0.8333, 0.3826], ["Ga", 0.5, 0.0, 0.3826], ["Ga", 0.6667, 0.3333, 0.3826], ["Ga", 0.8333, 0.6667, 0.3826], ["Ga", 0.8333, 0.1667, 0.3826], ["N", 0.1667, 0.6667, 0.3687], ["N", 0.3333, 1.0, 0.3687], ["N", 0.1667, 0.1667, 0.3687], ["N", 0.3333, 0.5, 0.3687], ["N", 0.5, 0.8333, 0.3687], ["N", 0.5, 0.3333, 0.3687], ["N", 0.6667, 0.6667, 0.3687], ["N", 0.8333, 1.0, 0.3687], ["N", 0.6667, 0.1667, 0.3687], ["N", 0.8333, 0.5, 0.3687], ["N", 0.0, 0.8333, 0.3687], ["N", 1.0, 0.3333, 0.3687], ["H", 0.3333, 1.0, 0.3466], ["H", 0.1667, 0.1667, 0.3466], ["H", 0.3333, 0.5, 0.3466], ["H", 0.5, 0.8333, 0.3466], ["H", 0.6667, 0.6667, 0.3466], ["H", 0.6667, 0.1667, 0.3466], ["H", 0.8333, 0.5, 0.3466], ["H", 0.0, 0.8333, 0.3466], ["H", 1.0, 0.3333, 0.3466], ["Ga", 0.9915, 0.4998, 0.9954], ["Ga", 0.1735, 0.8401, 0.9994], ["Ga", 0.9998, 0.0006, 0.0004], ["Ga", 0.1685, 0.3379, 0.9999], ["Ga", 0.3396, 0.6678, 0.0015], ["Ga", 0.3363, 0.1727, 0.0001], ["Ga", 0.5064, 0.5038, 0.0004], ["Ga", 0.6691, 0.8347, 0.0019], ["Ga", 0.5039, 0.0011, 0.0015], ["Ga", 0.6836, 0.3348, 0.9996], ["Ga", 0.834, 0.6715, 0.0024], ["Ga", 0.8346, 0.1603, 0.9969], ["N", 0.1668, 0.6662, 0.0111], ["N", 0.3385, 0.0075, 0.0143], ["N", 0.1667, 0.1685, 0.0138], ["N", 0.3361, 0.5009, 0.0151], ["N", 0.5022, 0.835, 0.0157], ["N", 0.5104, 0.335, 0.012], ["N", 0.6679, 0.6673, 0.0159], ["N", 0.837, 0.0004, 0.0149], ["N", 0.6722, 0.1649, 0.0139], ["N", 0.8386, 0.507, 0.0145], ["N", 0.0063, 0.8377, 0.0139], ["N", 0.9991, 0.3363, 0.0112], ["Ga", 0.1657, 0.6658, 0.055], ["Ga", 0.3342, 0.0012, 0.0563], ["Ga", 0.1662, 0.1669, 0.0561], ["Ga", 0.3335, 0.5001, 0.0566], ["Ga", 0.5004, 0.8336, 0.057], ["Ga", 0.502, 0.3337, 0.0555], ["Ga", 0.6664, 0.6665, 0.0571], ["Ga", 0.8339, 0.0007, 0.0565], ["Ga", 0.6678, 0.1662, 0.056], ["Ga", 0.8347, 0.5009, 0.0563], ["Ga", 0.0013, 0.8345, 0.0562], ["Ga", 0.9994, 0.334, 0.0546], ["N", 0.0, 0.5, 0.0701], ["N", 0.1667, 0.8333, 0.0701], ["N", 0.0, 0.0, 0.0701], ["N", 0.1667, 0.3333, 0.0701], ["N", 0.3333, 0.6667, 0.0701], ["N", 0.3333, 0.1667, 0.0701], ["N", 0.5, 0.5, 0.0701], ["N", 0.6667, 0.8333, 0.0701], ["N", 0.5, 0.0, 0.0701], ["N", 0.6667, 0.3333, 0.0701], ["N", 0.8333, 0.6667, 0.0701], ["N", 0.8333, 0.1667, 0.0701], ["Ga", 0.0, 0.5, 0.1125], ["Ga", 0.1667, 0.8333, 0.1125], ["Ga", 0.0, 0.0, 0.1125], ["Ga", 0.1667, 0.3333, 0.1125], ["Ga", 0.3333, 0.6667, 0.1125], ["Ga", 0.3333, 0.1667, 0.1125], ["Ga", 0.5, 0.5, 0.1125], ["Ga", 0.6667, 0.8333, 0.1125], ["Ga", 0.5, 0.0, 0.1125], ["Ga", 0.6667, 0.3333, 0.1125], ["Ga", 0.8333, 0.6667, 0.1125], ["Ga", 0.8333, 0.1667, 0.1125], ["N", 0.1667, 0.6667, 0.1263], ["N", 0.3333, 1.0, 0.1263], ["N", 0.1667, 0.1667, 0.1263], ["N", 0.3333, 0.5, 0.1263], ["N", 0.5, 0.8333, 0.1263], ["N", 0.5, 0.3333, 0.1263], ["N", 0.6667, 0.6667, 0.1263], ["N", 0.8333, 1.0, 0.1263], ["N", 0.6667, 0.1667, 0.1263], ["N", 0.8333, 0.5, 0.1263], ["N", 0.0, 0.8333, 0.1263], ["N", 1.0, 0.3333, 0.1263], ["Ga", 0.1667, 0.6667, 0.1687], ["Ga", 0.3333, 1.0, 0.1687], ["Ga", 0.1667, 0.1667, 0.1687], ["Ga", 0.3333, 0.5, 0.1687], ["Ga", 0.5, 0.8333, 0.1687], ["Ga", 0.5, 0.3333, 0.1687], ["Ga", 0.6667, 0.6667, 0.1687], ["Ga", 0.8333, 1.0, 0.1687], ["Ga", 0.6667, 0.1667, 0.1687], ["Ga", 0.8333, 0.5, 0.1687], ["Ga", 0.0, 0.8333, 0.1687], ["Ga", 1.0, 0.3333, 0.1687], ["N", 0.0, 0.5, 0.1826], ["N", 0.1667, 0.8333, 0.1826], ["N", 0.0, 0.0, 0.1826], ["N", 0.1667, 0.3333, 0.1826], ["N", 0.3333, 0.6667, 0.1826], ["N", 0.3333, 0.1667, 0.1826], ["N", 0.5, 0.5, 0.1826], ["N", 0.6667, 0.8333, 0.1826], ["N", 0.5, 0.0, 0.1826], ["N", 0.6667, 0.3333, 0.1826], ["N", 0.8333, 0.6667, 0.1826], ["N", 0.8333, 0.1667, 0.1826], ["Ga", 0.0, 0.5, 0.2249], ["Ga", 0.1667, 0.8333, 0.2249], ["Ga", 0.0, 0.0, 0.2249], ["Ga", 0.1667, 0.3333, 0.2249], ["Ga", 0.3333, 0.6667, 0.2249], ["Ga", 0.3333, 0.1667, 0.2249], ["Ga", 0.5, 0.5, 0.2249], ["Ga", 0.6667, 0.8333, 0.2249], ["Ga", 0.5, 0.0, 0.2249], ["Ga", 0.6667, 0.3333, 0.2249], ["Ga", 0.8333, 0.6667, 0.2249], ["Ga", 0.8333, 0.1667, 0.2249], ["N", 0.1667, 0.6667, 0.2388], ["N", 0.3333, 1.0, 0.2388], ["N", 0.1667, 0.1667, 0.2388], ["N", 0.3333, 0.5, 0.2388], ["N", 0.5, 0.8333, 0.2388], ["N", 0.5, 0.3333, 0.2388], ["N", 0.6667, 0.6667, 0.2388], ["N", 0.8333, 1.0, 0.2388], ["N", 0.6667, 0.1667, 0.2388], ["N", 0.8333, 0.5, 0.2388], ["N", 0.0, 0.8333, 0.2388], ["N", 1.0, 0.3333, 0.2388], ["H", 0.3333, 1.0, 0.2609], ["H", 0.1667, 0.1667, 0.2609], ["H", 0.3333, 0.5, 0.2609], ["H", 0.5, 0.8333, 0.2609], ["H", 0.6667, 0.6667, 0.2609], ["H", 0.6667, 0.1667, 0.2609], ["H", 0.8333, 0.5, 0.2609], ["H", 0.0, 0.8333, 0.2609], ["H", 1.0, 0.3333, 0.2609], ["N", 0.1415, 0.7415, 0.8054], ["O", 0.3104, 0.2356, 0.7384], ["O", 0.3555, 0.3686, 0.9133], ["O", 0.691, 0.1977, 0.7008], ["N", 0.4712, 0.7658, 0.8584], ["O", 0.5721, 0.563, 0.8704], ["Ti", 0.8009, 0.9979, 0.6703], ["O", 0.611, 0.1103, 0.8528], ["N", 0.6757, 0.8179, 0.9617], ["Si", 0.0926, 0.5948, 0.7857], ["Si", 0.0892, 0.558, 0.919], ["O", 0.8543, 0.2152, 0.7447], ["Si", 0.1425, 0.9341, 0.8857], ["O", 0.8503, 0.1736, 0.6472], ["O", 0.8091, 0.599, 0.741], ["N", 0.5497, 0.4707, 0.7513], ["Ti", 0.9467, 0.6885, 0.8181], ["O", 0.0454, 0.9897, 0.8714], ["O", 0.4217, 0.7528, 0.7199], ["O", 0.5003, 0.9853, 0.9619], ["Si", 0.9561, 0.1734, 0.8318], ["O", 0.5189, 0.6879, 0.9146], ["N", 0.9058, 0.0261, 0.8119], ["Si", 0.3734, 0.3921, 0.7525], ["N", 0.5387, 0.3088, 0.8727], ["O", 0.1467, 0.4866, 0.7938], ["N", 0.71, 0.1929, 0.9073], ["O", 0.1561, 0.6613, 0.6951], ["N", 0.4835, 0.5113, 0.9599], ["Ti", 0.0071, 0.3179, 0.6719], ["N", 0.2193, 0.8928, 0.9592], ["Ti", 0.2508, 0.9202, 0.8201], ["O", 0.0052, 0.5986, 0.8941], ["N", 0.1513, 0.3212, 0.6472], ["N", 0.1155, 0.6232, 0.749], ["Si", 0.4657, 0.7207, 0.821], ["O", 0.6307, 0.7697, 0.8131], ["Ti", 0.3042, 0.4472, 0.6671], ["N", 0.8172, 0.5882, 0.8492], ["O", 0.9668, 0.9722, 0.6491], ["O", 0.6482, 0.4955, 0.6947], ["Ti", 0.3382, 0.8025, 0.8798], ["O", 0.5886, 0.4925, 0.8055], ["Si", 0.6603, 0.5731, 0.7254], ["Si", 0.5906, 0.8192, 0.7224], ["O", 0.0236, 0.502, 0.6484], ["O", 0.6877, 0.87, 0.6452], ["N", 0.649, 0.0811, 0.7939], ["Si", 0.8381, 0.3838, 0.8218], ["O", 0.1648, 0.0562, 0.6969], ["Ti", 0.9801, 0.6158, 0.7217], ["N", 0.1247, 0.2621, 0.8224], ["Si", 0.1613, 0.6526, 0.6602], ["O", 0.1939, 0.3589, 0.9606], ["Si", 0.5829, 0.1407, 0.8178], ["Si", 0.6419, 0.4931, 0.6599], ["O", 0.8549, 0.3932, 0.8611], ["Si", 0.5234, 0.6786, 0.9494], ["Ti", 0.6889, 0.4546, 0.7765], ["Ti", 0.3605, 0.8532, 0.9417], ["O", 0.0135, 0.389, 0.9191], ["O", 0.1505, 0.9994, 0.8073], ["Si", 0.3104, 0.1929, 0.7051], ["N", 0.218, 0.8725, 0.8624], ["Si", 0.8932, 0.9756, 0.8783], ["N", 0.7589, 0.5302, 0.9087], ["Ti", 0.0874, 0.1096, 0.7936], ["O", 0.5017, 0.5053, 0.647], ["Si", 0.8495, 0.5239, 0.8794], ["Ti", 0.6201, 0.4602, 0.8411], ["Ti", 0.0066, 0.9113, 0.6845], ["Ti", 0.2487, 0.6012, 0.725], ["Si", 0.2354, 0.4183, 0.8071], ["O", 0.8355, 0.6721, 0.963], ["N", 0.6705, 0.9123, 0.7526], ["O", 0.1594, 0.7863, 0.6462], ["N", 0.8388, 0.1131, 0.9564], ["Ti", 0.8629, 0.0606, 0.7358], ["O", 0.7794, 0.6261, 0.6464], ["O", 0.2618, 0.0596, 0.9066], ["N", 0.6669, 0.3228, 0.8158], ["N", 0.6249, 0.3369, 0.6488], ["Ti", 0.1667, 0.0069, 0.9421], ["O", 0.8999, 0.4308, 0.7111], ["Si", 0.5774, 0.9252, 0.7811], ["O", 0.0423, 0.8416, 0.9137], ["O", 0.1777, 0.4529, 0.6927], ["O", 0.0093, 0.0851, 0.7563], ["O", 0.3136, 0.4898, 0.7397], ["O", 0.2936, 0.3449, 0.7838], ["O", 0.5109, 0.0327, 0.6478], ["O", 0.983, 0.9792, 0.9582], ["O", 0.8843, 0.2668, 0.8232], ["O", 0.6633, 0.9424, 0.6975], ["O", 0.8776, 0.9324, 0.7033], ["O", 0.4167, 0.0792, 0.8168], ["Ti", 0.8418, 0.2641, 0.9378], ["O", 0.3419, 0.3316, 0.6872], ["Si", 0.3309, 0.3615, 0.9476], ["O", 0.5304, 0.2724, 0.9266], ["Ti", 0.6049, 0.739, 0.8799], ["N", 0.8664, 0.7673, 0.8004], ["O", 0.298, 0.6385, 0.6483], ["O", 0.7871, 0.8466, 0.8555], ["O", 0.4346, 0.949, 0.9057], ["N", 0.9132, 0.5128, 0.7966], ["Ti", 0.5424, 0.4214, 0.903], ["Si", 0.7979, 0.8511, 0.8181], ["Si", 0.779, 0.2898, 0.7284], ["O", 0.3896, 0.7021, 0.9614], ["O", 0.3678, 0.5476, 0.8228], ["O", 0.4261, 0.1532, 0.696], ["N", 0.9032, 0.1268, 0.8668], ["O", 0.6927, 0.3233, 0.7521], ["N", 0.4254, 0.7975, 0.7944], ["N", 0.2538, 0.6856, 0.911], ["Si", 0.8176, 0.953, 0.9443], ["O", 0.9798, 0.7472, 0.6976], ["N", 0.8014, 0.9107, 0.9086], ["Ti", 0.52, 0.1632, 0.8984], ["O", 0.0311, 0.5937, 0.9497], ["Ti", 0.7787, 0.1971, 0.8714], ["Ti", 0.9111, 0.6601, 0.9314], ["Ti", 0.5658, 0.1749, 0.6729], ["O", 0.9461, 0.1768, 0.6962], ["O", 0.3025, 0.1992, 0.96], ["O", 0.6297, 0.697, 0.7163], ["O", 0.8027, 0.3492, 0.9677]]}, "definitions": "The barrier for holes is the channel's valence edge less the insulator's, and that for electrons is the insulator's conduction edge less the channel's. By our own rule, the glass's valence edge passes over one filled level for every 20 anions, which in oxides usually puts it 0.2 to 0.7 eV under the highest, and with nitrogen can put it further. Its conduction edge passes over up to as many empty levels that are spread over fewer than ten atoms.", "run_times": ["r²SCAN and HSE06 on the channel's crystal (4 atoms): 11 s on 16 vCPUs (Intel Xeon).", "melt, quench and vibrations of the glass with PET-MAD, 6 runs (115 atoms): 1,496 to 3,101 s each on 4 vCPUs (AMD EPYC).", "r²SCAN relaxation of the glass in the DFT code, 6 runs (115 atoms): 349 to 1,073 s each on 16 vCPUs (Intel Xeon).", "levels of the glass in the DFT code, once with HSE06 and twice with dielectric-dependent PBE0, 6 runs (115 atoms): 582 to 804 s each on 16 vCPUs (Intel Xeon).", "melt and quench of the insulator on the channel with PET-MAD, 10 runs (296 atoms): 568 to 1,846 s each on 16 vCPUs (AMD EPYC, Intel Xeon).", "r²SCAN relaxation of the stack in the DFT code, 10 runs (386 atoms): 430 to 943 s each on 16 vCPUs (Intel Xeon)."]}